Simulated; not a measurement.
{"material": "Hf(0001) on Sb₂O₃(100) (valentinite structure)", "family": "metal films on ceramics with which they would react", "design": {"metal": "Hf(0001)", "substrate": "Sb2O3(100)"}, "interface": "Hf(0001) on Sb₂O₃(100) (valentinite structure)", "metal_structure": "hcp", "model": "A clean film on a clean face, at 0 K. It is strained to a common cell with at least six of its atoms to a layer, and never to a smaller one or a multiple of that, even where the two lattices match, so it usually meets the face at many different sites. The work of adhesion is the work to part them, or twice the metal's surface energy if that is less. The contact angle follows from it by the Young–Dupré equation.", "method": "r²SCAN+rVV10 with PAW at 450 eV, in the DFT code. The learned potential PET-MAD searched for the face's reconstruction and the film's placing, and DFT relaxed the lowest that it found, with the ceramic's lower half held and the film's outer layers rigid. There is no dipole correction. Each material's crystal and surface energy, and an insulator's band edges, were calculated once beforehand, and aren't among this design's timed runs.", "check_against_measurements": {"summary": "This method failed its check. On 45 pairs that would react, changes in the work of adhesion were 1.3 J/m² from those of liquid drops, mostly read at second hand, where 0.45 was allowed and predicting none gives 0.94. Under half of the large changes had the right sign. The drops' works were divided by 0.78, for temperature. A real drop lies on the products of its reaction, while this film lies on the unreacted crystal. The angle was not scored, and the height and any barrier are unchecked.", "properties": {}}, "known_limit": "The work to part is the strained film's, while the metal's surface energy is the unstrained one. The contact angle, the cap on the work of adhesion and any interface energy therefore mix the two, and may be biased where the strain changes the film's area by over 5%, as it does in this cell. The size of that bias wasn't calculated.", "caution": "Some of these results are doubtful; see the notes after them.", "work_of_adhesion_J_per_m2": 1.84, "work_to_part_J_per_m2": 1.84, "work_to_part_before_sides_relax_J_per_m2": 4.86, "work_to_part_by_PET_MAD_J_per_m2": 1.47, "given_back_as_sides_relax_J_per_m2": {"film": 0.49, "ceramic": 2.53}, "contact_angle_degrees": 99, "metal_surface_energy_J_per_m2": 2.17, "ceramic_surface_energy_mean_of_both_faces_J_per_m2": 0.27, "first_layer_above_highest_ceramic_atom_angstrom": 2.04, "first_layer_to_nearest_ceramic_atom": {"Hf–Sb": {"least_angstrom": 2.6, "mean_angstrom": 3.32, "film_atoms": 8, "film_atoms_near_the_least": 2, "near_means_within_angstrom": 0.35}, "Hf–O": {"least_angstrom": 1.91, "mean_angstrom": 3.01, "film_atoms": 8, "film_atoms_near_the_least": 4, "near_means_within_angstrom": 0.35}}, "in_the_top_angstrom_of_a_cell_of_the_bare_face": "2 Sb and 4 O", "area_angstrom2": 66.7, "film_principal_strains": [-0.0233, -0.0296], "angle_as_laid_between_film_shortest_in_plane_bond_and_face_shortest_repeat_degrees": 29.8, "k_mesh": [5, 2, 1], "electron_barrier_with_HSE06_edges_eV": 1.01, "ceramic_HSE06_gap_on_its_mesh_eV": 2.91, "barrier_range_over_the_middle_atoms_eV": 0.22, "barrier_definition": "The bulk's HSE06 conduction edge, lined up on the electrostatic potential at the slab's middle atoms, less the slab's r²SCAN+rVV10 Fermi level. The range is the span of those atoms' line-ups. That span is between single sites of a thin, relaxed slab, and isn't the mean's error. In 173 test designs the innermost atoms alone moved the mean by at most about 0.25 eV.", "bulk_HSE06_and_r2SCAN_edges_seconds_on_16_CPUs": 100, "crystals": ["Sb₂O₃ is indexed in Pccn, with a = 4.893 Å, b = 12.367 Å, c = 5.390 Å, as DFT relaxed it. It started from the Crystallography Open Database's entry 9007587, which PET-MAD relaxed first."], "structure_relaxed_by_PET_MAD": {"cell_angstrom": [[0.0, 5.39, 0.0], [-12.367, 0.0, 0.0], [0.0, 0.0, 30.591]], "elements": ["Sb", "Sb", "O", "O", "O", "O", "O", "O", "Sb", "Sb", "Sb", "Sb", "O", "O", "O", "O", "O", "O", "Sb", "Sb", "Sb", "Sb", "O", "O", "O", "O", "O", "O", "Sb", "Sb", "Sb", "Sb", "O", "O", "O", "O", "O", "O", "Sb", "Sb", "Hf", "Hf", "Hf", "Hf", "Hf", "Hf", "Hf", "Hf", "Hf", "Hf", "Hf", "Hf", "Hf", "Hf", "Hf", "Hf", "Hf", "Hf", "Hf", "Hf", "Hf", "Hf", "Hf", "Hf", "Hf", "Hf", "Hf", "Hf", "Hf", "Hf", "Hf", "Hf"], "positions_angstrom": [[-10.75, 0.976, 5.501], [-7.805, 3.672, 5.5], [-11.694, 4.693, 6.047], [-6.862, 1.998, 6.046], [-9.131, 0.167, 6.309], [-9.425, 2.862, 6.309], [-6.919, 4.584, 7.04], [-11.635, 1.888, 7.042], [-7.651, 0.999, 7.525], [-10.904, 3.694, 7.527], [-4.608, 4.412, 7.855], [-1.578, 1.716, 7.853], [-5.47, 0.794, 8.401], [-0.717, 3.489, 8.399], [-3.106, 5.287, 8.916], [-3.081, 2.593, 8.913], [-0.725, 0.786, 9.392], [-5.461, 3.481, 9.393], [-1.575, 4.426, 9.948], [-4.608, 1.731, 9.948], [-10.866, 0.975, 10.259], [-7.68, 3.669, 10.248], [-11.643, 4.588, 10.802], [-6.905, 1.894, 10.796], [-9.362, 0.114, 11.4], [-9.184, 2.808, 11.391], [-6.897, 4.651, 11.794], [-11.642, 1.952, 11.811], [-7.83, 1.005, 12.328], [-10.715, 3.698, 12.328], [-5.187, 4.147, 13.486], [-1.046, 1.494, 13.512], [-5.171, 0.728, 13.344], [-1.01, 3.46, 13.373], [-3.979, 4.423, 15.108], [-2.327, 1.717, 15.069], [0.533, 1.76, 14.786], [-6.797, 4.378, 14.705], [-0.508, 4.351, 15.168], [-5.432, 1.622, 15.164], [-2.369, 7.163, 16.975], [-0.8, 9.838, 17.778], [-5.501, 7.139, 17.776], [-3.922, 9.858, 17.014], [-8.558, 7.142, 17.5], [-7.022, 9.853, 16.618], [-11.616, 7.185, 16.709], [-10.082, 9.838, 17.493], [-3.817, 8.068, 19.982], [-2.473, 10.762, 19.983], [-7.087, 8.049, 20.044], [-5.472, 10.61, 19.974], [-10.162, 8.036, 19.906], [-8.493, 10.73, 19.916], [-0.816, 7.908, 19.969], [-11.56, 10.744, 20.041], [-2.368, 7.102, 22.578], [-0.822, 9.796, 22.578], [-5.46, 7.102, 22.578], [-3.914, 9.796, 22.578], [-8.551, 7.102, 22.578], [-7.005, 9.796, 22.578], [-11.643, 7.102, 22.578], [-10.097, 9.796, 22.578], [-3.914, 8.0, 25.091], [-2.368, 10.695, 25.091], [-7.005, 8.0, 25.091], [-5.46, 10.695, 25.091], [-10.097, 8.0, 25.091], [-8.551, 10.695, 25.091], [-0.822, 8.0, 25.091], [-11.643, 10.695, 25.091]]}, "structure_relaxed_by_DFT": {"cell_angstrom": [[0.0, 5.39, 0.0], [-12.367, 0.0, 0.0], [0.0, 0.0, 30.591]], "elements": ["Sb", "Sb", "O", "O", "O", "O", "O", "O", "Sb", "Sb", "Sb", "Sb", "O", "O", "O", "O", "O", "O", "Sb", "Sb", "Sb", "Sb", "O", "O", "O", "O", "O", "O", "Sb", "Sb", "Sb", "Sb", "O", "O", "O", "O", "O", "O", "Sb", "Sb", "Hf", "Hf", "Hf", "Hf", "Hf", "Hf", "Hf", "Hf", "Hf", "Hf", "Hf", "Hf", "Hf", "Hf", "Hf", "Hf", "Hf", "Hf", "Hf", "Hf", "Hf", "Hf", "Hf", "Hf", "Hf", "Hf", "Hf", "Hf", "Hf", "Hf", "Hf", "Hf"], "positions_angstrom": [[-10.75, 0.976, 5.501], [-7.805, 3.672, 5.5], [-11.694, 4.693, 6.047], [-6.862, 1.998, 6.046], [-9.131, 0.167, 6.309], [-9.425, 2.862, 6.309], [-6.919, 4.584, 7.04], [-11.635, 1.888, 7.042], [-7.651, 0.999, 7.525], [-10.904, 3.694, 7.527], [-4.608, 4.412, 7.855], [-1.578, 1.716, 7.853], [-5.47, 0.794, 8.401], [-0.717, 3.489, 8.399], [-3.106, 5.287, 8.916], [-3.081, 2.593, 8.913], [-0.725, 0.786, 9.392], [-5.461, 3.481, 9.393], [-1.575, 4.426, 9.948], [-4.608, 1.731, 9.948], [-10.842, 0.964, 10.291], [-7.713, 3.661, 10.293], [-11.629, 4.586, 10.823], [-6.925, 1.894, 10.827], [-9.358, 0.125, 11.443], [-9.196, 2.82, 11.446], [-6.916, 4.647, 11.815], [-11.64, 1.948, 11.812], [-7.824, 1.005, 12.376], [-10.739, 3.694, 12.377], [-5.14, 4.146, 13.318], [-1.06, 1.455, 13.324], [-5.121, 0.743, 13.219], [-1.058, 3.44, 13.215], [-3.878, 4.419, 14.912], [-2.33, 1.736, 14.908], [0.47, 1.692, 14.629], [-6.677, 4.39, 14.618], [-0.896, 4.293, 15.001], [-5.315, 1.603, 15.003], [-2.331, 7.233, 16.82], [-0.72, 9.885, 17.592], [-5.507, 7.194, 17.598], [-3.904, 9.924, 16.823], [-8.54, 7.192, 17.21], [-6.98, 9.861, 16.532], [-11.614, 7.16, 16.546], [-10.049, 9.882, 17.212], [-3.737, 8.142, 19.667], [-2.492, 10.837, 19.665], [-7.133, 8.138, 19.734], [-5.448, 10.587, 19.671], [-10.163, 8.112, 19.589], [-8.434, 10.81, 19.589], [-0.779, 7.89, 19.663], [-11.464, 10.831, 19.733], [-2.344, 7.154, 22.309], [-0.798, 9.849, 22.309], [-5.435, 7.154, 22.309], [-3.889, 9.849, 22.309], [-8.527, 7.154, 22.309], [-6.981, 9.849, 22.309], [-11.618, 7.154, 22.309], [-10.073, 9.849, 22.309], [-3.889, 8.053, 24.823], [-2.344, 10.747, 24.823], [-6.981, 8.053, 24.823], [-5.435, 10.747, 24.823], [-10.073, 8.053, 24.823], [-8.527, 10.747, 24.823], [-0.798, 8.053, 24.823], [-11.618, 10.747, 24.823]]}, "notes_on_the_results": {"warnings": ["The ceramic's top, from which the height is taken, is at its highest Sb, and 0.22 Å above the bare face's. Of the atoms in its outer 1 Å, 2 of 2 Sb have risen by 0.22 Å and 4 of 4 O have risen by 0.39 to 0.94 Å.", "The ceramic itself would cleave for less than the work of adhesion, at 0.54 J/m².", "By PET-MAD's energies of known phases, these two would react, by 1.57 eV an atom. This is their contact before any new phase has grown."]}, "run_times": ["search of a film's placings with PET-MAD (72 atoms): 58 s on 16 vCPUs (AMD EPYC).", "r²SCAN+rVV10 relaxation of a slab, 6 runs (32 to 72 atoms): 88 to 1,253 s each on 16 vCPUs (Intel Xeon).", "r²SCAN+rVV10 levels of a slab (72 atoms): 133 s on 16 vCPUs (Intel Xeon)."]}